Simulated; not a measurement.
{"formula": "Ti2Co3Zn2", "space_group": "R-3m", "property": "plasma frequency and Fermi velocity", "method": {"name": "r²SCAN", "program": "The DFT code and BoltzTraP2 26.3.1", "known_error": "In our tests on 28 metals, its plasma frequencies missed the measured ones by 13% in the median and were mostly too high, most of all in the magnets Fe and FeSn, at 1.7 and 2.6 times the measured."}, "notes": ["BoltzTraP2 interpolated the bands from 338 irreducible k-points. The sums over the Fermi surface are at 300 K, without spin–orbit coupling. The plasma frequency is Drude's, unscreened. All electrons are taken to have one mean free path λ, which isn't calculated. Correlations that make electrons heavier are left out.", "These are the figures of the magnetic order that is given, and can change much with that order.", "The remaining notes are on the crystal's structure and ground state.", "r²SCAN puts the magnetic metals Cr, Fe and Co too low in energy beside many of their compounds, so one that has been made can seem unstable, most of all where that element is among its competing phases.", "r²SCAN can give a metal moments that are too large, or that the real one lacks, and can choose the wrong order."], "values": {"plasma_frequency_eV": 2.89, "rms_fermi_velocity_1e5_m_per_s": 2.73, "resistivity_times_mean_free_path_1e-16_ohm_m2": 17.0, "lowest_plasma_frequency_eV": 2.84, "highest_plasma_frequency_eV": 2.99, "resistivity_times_mean_free_path_along_best_axis_1e-16_ohm_m2": 16.2, "resistivity_times_mean_free_path_along_worst_axis_1e-16_ohm_m2": 17.4}, "structure": {"cell": {"a": 4.128, "c": 18.911}, "sites": [["Ti", "6c", 0, 0, 0.3862], ["Co", "3a", 0, 0, 0], ["Co", "6c", 0, 0, 0.2581], ["Zn", "6c", 0, 0, 0.1318]], "relaxed_in": "r²SCAN", "starting_structure": "a calculated one from the Alexandria database"}, "ground_state": {"method": "r²SCAN", "program": "dft", "energy_above_hull_meV_per_atom": 116, "magnetic_order": "antiferromagnetic"}, "notes_on_the_results": {"notes": ["The plasma frequency is 2.84 eV in the ab plane and 2.99 along c, with a root mean square of 2.89. On their own k-mesh, these sums have 0.57 states per eV and atom at the Fermi level.", "The resistivity times λ is 17.4 × 10⁻¹⁶ Ω m² in the ab plane and 16.2 along c, with a harmonic mean of 17.0."]}, "run_times": {"this_property": ["r²SCAN single point with band energies, 5 runs (14 atoms, 675 k-points, spin-polarised): from 18 s (bands at 49 k-points) to 35 s (bands at 320 k-points) on 16 vCPUs (AMD EPYC), summing to 2.4 min.", "BoltzTraP2, band interpolation and Boltzmann transport, 3 runs (14 atoms, 18 bands): from 7 s (49 irreducible k-points) to 9 s (338 irreducible k-points) on 4 vCPUs (AMD EPYC), summing to 24 s.", "Together these used 39 vCPU-minutes."]}}